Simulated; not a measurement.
{"formula": "Ba8NiAgAu2", "space_group": "P2/m", "property": "Mössbauer parameters", "of": {"nucleus": "197Au"}, "method": {"name": "r²SCAN", "program": "dft", "known_error": "Those of linear gold(I) were 11 to 38% too small, and those of square-planar gold(III) up to 1.9 mm/s off, most of all where the measured one is near zero."}, "notes": ["Spin–orbit coupling is left out, which can move the gradients at and beside Au. In our tests it moved some heavy elements' by next to nothing, and Bi's in Bi₂Se₃ by over half.", "Where the asymmetry is near 1, the signs and Vzz's axis say little.", "The line was fitted to shifts from −1.47 to +2.45 mm/s, so one outside that range may be further off."], "structure": {"cell": {"a": 7.653, "b": 9.635, "c": 7.809, "beta": 90.44}, "sites": [["Ba", "2m", 0.2717, 0, 0.6936], ["Ba", "2n", 0.2861, 0.5, 0.6771], ["Ba", "4o", 0.2142, 0.2335, 0.1802], ["Ni", "1a", 0, 0, 0], ["Ag", "1b", 0, 0.5, 0], ["Au", "2l", 0.5, 0.245, 0.5]], "relaxed_in": "r²SCAN", "starting_structure": "a calculated one from the Alexandria database"}, "values": {"sites": {"Au": {"isomer_shift_mm_per_s": null, "quadrupole_splitting_mm_per_s": 0.55, "Vzz_1e21_V_per_m2": 4.7, "asymmetry": 0.81, "Vzz_axis": "along b"}}}, "ground_state": {"method": "r²SCAN", "program": "dft", "energy_above_hull_meV_per_atom": 42, "magnetic_order": "none"}, "notes_on_the_results": {"notes": ["The parameters are for atoms at rest. Velocities are for the γ ray of 77.3 keV. The splitting has the sign of eQVzz, for the ground level's tabulated quadrupole moment Q of +547 mb (Stone, IAEA, INDC(NDS)-0833, 2021).", "At Au the isomer shift comes out as +8.61 mm/s.", "By Löwdin's projections in the DFT code, Au's d orbitals hold 9.70 electrons, and dxy + dx²−y² − (dxz + dyz)/2 − dz² is 0.00, with z along the axis of Vzz. These counts move charge from anions to cations, so they compare only between sites with like neighbours, and to about 0.03 electron. A positive imbalance makes Vzz more positive, but uneven p orbitals, which aren't counted, often outweigh it.", "The isomer shift is against a source in Pt, from the density at the nucleus by a straight line that is fitted to the measured shifts of 12 sites. It misses those by nearly a fifth of their range, so the shift isn't given as a value."]}, "run_times": {"this_property": ["r²SCAN single point with electric field gradients (12 atoms, 320 k-points): 2.3 min on 4 vCPUs (Intel Xeon).", "r²SCAN single point with electric field gradients on a coarser k-mesh as a check (12 atoms, 160 k-points): 1.9 min on 4 vCPUs (Intel Xeon).", "r²SCAN single point (12 atoms, 160 k-points): 30 s on 16 vCPUs (AMD EPYC).", "Together these used 25 vCPU-minutes."]}}